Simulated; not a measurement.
{"formula": "La6CoNiIn2", "space_group": "P-1", "property": "orbital make-up of the electronic states", "method": {"name": "r²SCAN, with Löwdin's projections of the states", "program": "our DFT code", "known_error": "In our tests on 61 crystals, our DFT code and VASP agreed within 0.05 eV on a centre and 1 point on a share nine times in ten, but another choice of orbitals often changes a share by 10 to 60% of itself, and typically moves a centre by 0.1 eV, or by 0.3 for an early metal's d and 0.7 for a metal's p."}, "notes": ["Our DFT code projects the states on free atoms' orbitals, made orthogonal by Löwdin's method, and our own script averages over energy, so counts and shares are approximate.", "A shell's centre is the mean energy of the middle 80% of its filled states, over all its element's atoms, and its marks are the means around their 10% and 90% points. Its count includes its share of the bonds, so a formally empty shell has one too.", "Energies are from the Fermi level, and states are counted down to −12 eV, or −17 for La 5d, In 5s and In 5p. A shell may have gaps between its marks, so its centre is a mean and needn't be a level. Weight in a distant band can pull a mark far out, and the centre too.", "Densities of states are of both spins, and are converged to about 5%, except beside narrow peaks and in dips. Those at the Fermi level are averaged over about 0.1 eV, so beside a steep edge they take in its tail.", "The rest of the states lies in shells that aren't named, such as most elements' outer s, or in no orbital, as between the atoms. Most metals' empty p shells aren't projected on, so their neighbours' counts and shares take in part of that weight.", "The d shell of La is wide enough to take in part of the neighbours' states, so its weight in the filled states and at the Fermi level can be too high.", "The f shell of La is empty in the free atom, so its count is mixed in from other states, and its weight in the filled states and at the Fermi level depends much on the projection.", "These states are calculated without spin–orbit coupling, which would split In 5p.", "The remaining notes are on the crystal's structure and ground state.", "r²SCAN puts the magnetic metals Cr, Fe and Co too low in energy beside many of their compounds, so one that has been made can seem unstable, most of all where that element is among its competing phases."], "structure": {"cell": {"a": 7.487, "b": 7.494, "c": 7.665, "alpha": 59.58, "beta": 61.19, "gamma": 89.86}, "sites": [["La", "2i", 0.1962, 0.7163, 0.0489], ["La", "2i", 0.2618, 0.2143, 0.4797], ["La", "2i", 0.2792, 0.2415, 0.9566], ["Co", "1a", 0, 0, 0], ["Ni", "1e", 0.5, 0.5, 0], ["In", "2i", 0.2537, 0.7465, 0.4959]], "relaxed_in": "r²SCAN", "starting_structure": "a calculated one from the Alexandria database"}, "values": {"filled_shells": {"La 5d": {"electrons_per_atom": 2.2, "centre_eV": -1.61, "lower_mark_eV": -3.7, "upper_mark_eV": -0.2}, "La 4f": {"electrons_per_atom": 0.2, "centre_eV": -1.4, "lower_mark_eV": -2.8, "upper_mark_eV": -0.2}, "Co 3d": {"electrons_per_atom": 7.9, "centre_eV": -2.25, "lower_mark_eV": -2.9, "upper_mark_eV": -1.4}, "Ni 3d": {"electrons_per_atom": 8.8, "centre_eV": -2.78, "lower_mark_eV": -3.0, "upper_mark_eV": -2.0}, "In 5s": {"electrons_per_atom": 1.3, "centre_eV": -4.87, "lower_mark_eV": -5.2, "upper_mark_eV": -4.2}, "In 5p": {"electrons_per_atom": 2.4, "centre_eV": -0.83, "lower_mark_eV": -1.8, "upper_mark_eV": -0.2}}, "states_at_the_fermi_level_per_eV_per_atom": 0.79, "mean_states_per_eV_per_atom_in_ranges_from_the_fermi_level": {"−1.5 to 0 eV": 0.97, "−0.3 to 0 eV": 1.08, "0 to 0.3 eV": 0.63, "0 to 1.5 eV": 1.06}, "shares_at_the_fermi_level_percent": {"La 5d": 54, "In 5p": 22, "La 4f": 8, "Co 3d": 4, "Ni 3d": 2, "the rest": 10}, "states_at_the_fermi_level_per_eV_per_atom_of_its_element": {"La 5d": 0.71, "La 4f": 0.11, "Co 3d": 0.29, "Ni 3d": 0.14, "In 5s": 0.01, "In 5p": 0.88}}, "ground_state": {"method": "r²SCAN", "program": "our DFT code", "energy_above_hull_meV_per_atom": 58, "magnetic_order": "none"}, "notes_on_the_results": {"notes": ["Within 1.5 eV of the Fermi level the density of states, per eV and atom and averaged over about 0.1 eV, is highest (1.73) at +1.25 eV. Within 1.5 eV of the Fermi level it is lowest (0.59) at +0.15 eV."]}, "run_times": {"this_property": ["Our DFT code, r²SCAN single point with density of states (10 atoms, 252 k-points, 1,452-point k-mesh for the density of states): 2.2 min on 16 vCPUs (AMD EPYC)."]}}